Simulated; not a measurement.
{"formula": "Pd(O2)F2", "space_group": "P-1", "property": "infrared spectrum", "method": {"name": "r²SCAN+rVV10, from the harmonic vibrations at Γ and the Born charges, with the response to a field in r²SCAN", "program": "dft", "known_error": "In our tests of r²SCAN on 200 measured infrared and Raman lines of 41 crystals, half of the frequencies were within 1.6% and nine in ten within 7%, soft ones worst, but no intensity was compared with a measurement."}, "notes": ["By symmetry, the optical modes are 15Ag, seen in Raman spectra alone; and 12Au, seen in infrared spectra alone.", "Only a few kinds of bond are examined in naming a mode's motion, so it may also stretch others.", "The lines are at their harmonic, transverse frequencies. Stability away from Γ wasn't calculated. Intensities are areas, averaged over directions and for a mole of the formula as it's written. A relative one has the largest as 100, and is null where symmetry forbids the line. Only the main shares of the kinetic energy are given.", "The remaining notes are on the crystal's structure and ground state.", "In our tests on compounds of Rh, Ir, Pd, Pt or Au with oxygen or a halogen, the gap in r²SCAN+rVV10 was typically 30 to 50% narrower than HSE06's, which may itself be too wide."], "structure": {"cell": {"a": 4.662, "b": 5.379, "c": 5.635, "alpha": 69.4, "beta": 87.44, "gamma": 68.46}, "sites": [["Pd", "2i", 0.0191, 0.1865, 0.1576], ["O", "2i", 0.1835, 0.6844, 0.5704], ["O", "2i", 0.3113, 0.8507, 0.4297], ["F", "2i", 0.2237, 0.0444, 0.8658], ["F", "2i", 0.2573, 0.4346, 0.1363]], "relaxed_in": "r²SCAN+rVV10", "starting_structure": "a calculated one from the Alexandria database"}, "values": {"infrared_active_lines": 12, "strongest_line_cm-1": 344, "its_intensity_km_per_mol": 824, "total_intensity_km_per_mol": 1841, "highest_polar_longitudinal_frequency_cm-1": 1171, "lines": [{"frequency_cm-1": 136, "symmetry": "Ag", "relative_intensity": null, "raman_active": true, "kinetic_energy": "Pd 72%, O 18%"}, {"frequency_cm-1": 147, "symmetry": "Ag", "relative_intensity": null, "raman_active": true, "kinetic_energy": "O 53%, F 35%"}, {"frequency_cm-1": 148, "symmetry": "Au", "relative_intensity": 0, "raman_active": false, "kinetic_energy": "F 59%, O 36%"}, {"frequency_cm-1": 175, "symmetry": "Ag", "relative_intensity": null, "raman_active": true, "kinetic_energy": "F 66%, O 27%"}, {"frequency_cm-1": 192, "symmetry": "Ag", "relative_intensity": null, "raman_active": true, "kinetic_energy": "Pd 66%, F 22%"}, {"frequency_cm-1": 208, "symmetry": "Au", "relative_intensity": 0, "raman_active": false, "kinetic_energy": "O 51%, F 44%"}, {"frequency_cm-1": 219, "symmetry": "Ag", "relative_intensity": null, "raman_active": true, "kinetic_energy": "F 53%, Pd 37%"}, {"frequency_cm-1": 225, "symmetry": "Au", "relative_intensity": 0, "raman_active": false, "kinetic_energy": "F 86%"}, {"frequency_cm-1": 225, "symmetry": "Ag", "relative_intensity": null, "raman_active": true, "kinetic_energy": "F 58%, Pd 30%"}, {"frequency_cm-1": 301, "symmetry": "Au", "relative_intensity": 4, "raman_active": false, "kinetic_energy": "O 66%, F 29%"}, {"frequency_cm-1": 320, "symmetry": "Ag", "relative_intensity": null, "raman_active": true, "kinetic_energy": "F 54%, O 46%", "motion": "stretches Pd–F"}, {"frequency_cm-1": 344, "symmetry": "Au", "relative_intensity": 100, "raman_active": false, "kinetic_energy": "F 87%", "motion": "stretches Pd–F"}, {"frequency_cm-1": 345, "symmetry": "Ag", "relative_intensity": null, "raman_active": true, "kinetic_energy": "O 83%", "motion": "shifts O₂ groups"}, {"frequency_cm-1": 359, "symmetry": "Ag", "relative_intensity": null, "raman_active": true, "kinetic_energy": "F 53%, O 39%", "motion": "stretches Pd–F"}, {"frequency_cm-1": 367, "symmetry": "Au", "relative_intensity": 31, "raman_active": false, "kinetic_energy": "F 64%, O 21%, Pd 15%", "motion": "stretches Pd–F"}, {"frequency_cm-1": 379, "symmetry": "Au", "relative_intensity": 9, "raman_active": false, "kinetic_energy": "O 55%, F 27%, Pd 17%"}, {"frequency_cm-1": 385, "symmetry": "Ag", "relative_intensity": null, "raman_active": true, "kinetic_energy": "F 66%, O 19%, Pd 16%", "motion": "stretches Pd–F"}, {"frequency_cm-1": 411, "symmetry": "Au", "relative_intensity": 6, "raman_active": false, "kinetic_energy": "F 79%", "motion": "stretches Pd–F"}, {"frequency_cm-1": 441, "symmetry": "Ag", "relative_intensity": null, "raman_active": true, "kinetic_energy": "F 97%", "motion": "stretches Pd–F"}, {"frequency_cm-1": 491, "symmetry": "Ag", "relative_intensity": null, "raman_active": true, "kinetic_energy": "F 69%, Pd 21%", "motion": "stretches Pd–F"}, {"frequency_cm-1": 493, "symmetry": "Au", "relative_intensity": 22, "raman_active": false, "kinetic_energy": "F 48%, Pd 28%, O 24%", "motion": "stretches Pd–F"}, {"frequency_cm-1": 570, "symmetry": "Ag", "relative_intensity": null, "raman_active": true, "kinetic_energy": "O 89%", "motion": "turns O₂ groups"}, {"frequency_cm-1": 572, "symmetry": "Au", "relative_intensity": 0, "raman_active": false, "kinetic_energy": "O 91%", "motion": "turns O₂ groups"}, {"frequency_cm-1": 596, "symmetry": "Ag", "relative_intensity": null, "raman_active": true, "kinetic_energy": "O 81%", "motion": "turns O₂ groups"}, {"frequency_cm-1": 611, "symmetry": "Au", "relative_intensity": 3, "raman_active": false, "kinetic_energy": "O 78%", "motion": "turns O₂ groups"}, {"frequency_cm-1": 1134, "symmetry": "Au", "relative_intensity": 47, "raman_active": false, "kinetic_energy": "O 100%", "motion": "stretches O–O"}, {"frequency_cm-1": 1190, "symmetry": "Ag", "relative_intensity": null, "raman_active": true, "kinetic_energy": "O 100%", "motion": "stretches O–O"}]}, "ground_state": {"method": "r²SCAN+rVV10", "program": "dft", "energy_above_hull_meV_per_atom": 38, "magnetic_order": "none"}, "notes_on_the_results": {"notes": ["The Born charges, as means over directions and each element's atoms, are 2.67 for Pd, 0.01 for O and −1.35 for F. A line's dipole needn't follow from the mean Born charges, since their principal values run from 1.34 to 3.61 for Pd, from −0.95 to 0.97 for O and from −3.32 to −0.07 for F."]}, "run_times": {"this_property": ["r²SCAN+rVV10 finite-difference Γ-point phonons with their ground state (10 atoms, 210 k-points): 1.8 min on 16 vCPUs (AMD EPYC).", "r²SCAN DFPT permittivity and Born charges with their ground state (10 atoms, 210 k-points, further k-points of its own for the field's response): 27 s on 16 vCPUs (AMD EPYC).", "Together these used 37 vCPU-minutes."]}}